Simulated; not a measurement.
{"formula": "Ba2HfTiO6", "space_group": "Fm-3m", "property": "orbital make-up of the electronic states", "method": {"name": "r²SCAN, with Löwdin's projections of the states", "program": "our DFT code", "known_error": "In our tests on 61 crystals, our DFT code and VASP agreed within 0.05 eV on a centre and 1 point on a share nine times in ten, but another choice of orbitals often changes a share by 10 to 60% of itself, and typically moves a centre by 0.1 eV, or by 0.3 for an early metal's d and 0.7 for a metal's p."}, "notes": ["Our DFT code projects the states on free atoms' orbitals, made orthogonal by Löwdin's method, and our own script averages over energy, so counts and shares are approximate.", "A shell's centre is the mean energy of the middle 80% of its filled states, over all its element's atoms, and its marks are the means around their 10% and 90% points. Its count includes its share of the bonds, so a formally empty shell has one too.", "What a shell has below the lowest energy that is counted, as in the 2s bands of N, O and F, is left out, so its count can be short.", "Energies are from the valence-band top, and states are counted down to −12 eV, or −17 for Ba 5p. A shell may have gaps between its marks, so its centre is a mean and needn't be a level. Weight in a distant band can pull a mark far out, and the centre too.", "The shares of the highest filled and the lowest empty state are means over any states that are degenerate with them. Those within 0.3 eV can differ, since a flatter band nearby can outweigh that state.", "The rest of the states lies in shells that aren't named, such as most elements' outer s, or in no orbital, as between the atoms. Most metals' empty p shells aren't projected on, so their neighbours' counts and shares take in part of that weight.", "The empty d shell of Ba is projected on for the shares, and not for the counts.", "The d shell of Ba is wide enough to take in part of the neighbours' states, so its weight in the filled states can be too high.", "These states are calculated without spin–orbit coupling, which would split Ba 5p and Hf 5d.", "The remaining notes are on the crystal's structure and ground state.", "The gap in r²SCAN is typically 20 to 30% too narrow, by our tests."], "structure": {"cell": {"a": 8.164}, "sites": [["Ba", "8c", 0.25, 0.25, 0.25], ["Hf", "4a", 0, 0, 0], ["Ti", "4b", 0.5, 0.5, 0.5], ["O", "24e", 0.2563, 0, 0]], "relaxed_in": "r²SCAN", "starting_structure": "a calculated one from the Alexandria database"}, "values": {"filled_shells": {"Ba 5p": {"electrons_per_atom": 5.9, "centre_eV": -10.28, "lower_mark_eV": -10.6, "upper_mark_eV": -8.7}, "Hf 5d": {"electrons_per_atom": 1.8, "centre_eV": -2.85, "lower_mark_eV": -5.5, "upper_mark_eV": -1.5}, "Ti 3d": {"electrons_per_atom": 2.0, "centre_eV": -2.89, "lower_mark_eV": -4.0, "upper_mark_eV": -1.7}, "O 2p": {"electrons_per_atom": 5.1, "centre_eV": -1.87, "lower_mark_eV": -3.7, "upper_mark_eV": -0.5}}, "shares_within_0.3_eV_of_the_valence_band_top_percent": {"O 2p": 97, "Ba 5d": 2, "the rest": 2}, "shares_within_0.3_eV_of_the_conduction_band_bottom_percent": {"Ti 3d": 73, "Hf 5d": 18, "O 2p": 4, "Ba 5d": 3, "the rest": 1}, "shares_of_the_highest_filled_state_percent": {"O 2p": 99, "the rest": 1}, "shares_of_the_lowest_empty_state_percent": {"Ti 3d": 69, "Hf 5d": 23, "Ba 5d": 6, "O 2p": 2}}, "ground_state": {"method": "r²SCAN", "program": "our DFT code", "energy_above_hull_meV_per_atom": 5, "magnetic_order": "none"}, "notes_on_the_results": {"notes": ["The highest energy at which Ba 5p holds most of the states is −10.08 eV, with no empty range between that and the next filled states."]}, "run_times": {"this_property": ["Our DFT code, r²SCAN single point with density of states, 2 runs (10 atoms, 6×6×6 k-mesh, 12×12×12 k-mesh for the density of states): 7 to 9 s each on 16 vCPUs (AMD EPYC).", "Of these, the runs added for the analysis of the shells (methods run: r²SCAN) used 2.4 vCPU-minutes.", "Of these, the runs added for the analysis of the band edges (methods run: r²SCAN) used 1.9 vCPU-minutes.", "A calculation may also rest on runs that weren't added for it."]}}